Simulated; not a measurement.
{"formula": "GdZnGa", "space_group": "P6_3/mmc", "property": "surface energy and work function", "of": {"face": "(1 0 -1 0)", "termination": "half a plane of Gd, with ZnGa at 1.27 Å beneath it as cut"}, "method": {"name": "r²SCAN on a slab", "program": "dft", "known_error": "In our r²SCAN tests on four faces of Fe and Ni, work functions were 0.25 to 1.0 eV too low, and Fe's mean surface energy matched measurement; other magnets' are untested."}, "notes": ["The slab was started in the crystal's magnetic order, and no other was tried at the face.", "The surface stress is rough: in our test on one face of a metal, it went from 0.8 to 1.9 N/m with the mesh and the thickness.", "The moments are sizes, for each element's outermost atoms, however deep those lie. Each is within a sphere whose radius is about 0.4 of its atom's shortest bond, so a change in that bond at the face changes the value by that alone.", "The cut leaves half of one plane on each side, and a face that ends in a whole plane can have very different values.", "The cut breaks 18.7 Gd–Ga (3.13 Å), 18.7 Gd–Zn (3.13 Å), 6.2 Gd–Gd (3.65 Å) and 6.2 Zn–Ga (2.54 Å) bonds per nm², for the two new faces together.", "The slab is bare and stoichiometric. A learned potential (PET-OMat, with Tb for Gd) chose its cut and starting positions, from which r²SCAN relaxed it, with its middle held. A reconstruction may have been missed, and no other thickness was tried.", "The remaining notes are on the crystal's structure and ground state.", "A real form can lie above another if it is made at high pressure or temperature. DFT can also misrank two forms, as r²SCAN puts rutile above anatase, and hcp Co above bcc.", "r²SCAN can choose the wrong magnetic order in a metal."], "caution": "The crystal's structure or ground state is in some doubt; see the notes after the results.", "structure": {"cell": {"a": 4.406, "c": 7.296}, "sites": [["Gd", "2a", 0, 0, 0], ["Zn", "2c", "1/3", "2/3", 0.25], ["Ga", "2d", "1/3", "2/3", 0.75]], "relaxed_in": "r²SCAN", "starting_structure": "a calculated one from the Materials Project", "slab": {"atoms": 18, "thickness_A": 11.4, "surface_cell": {"a": 4.41, "b": 7.3, "gamma": 90.0}}}, "values": {"surface_energy_J_per_m2": 1.63, "work_function_eV": 2.69, "tensile_surface_stress_averaged_over_directions_N_per_m": 0.7, "outer_atoms_move_out_from_slab_middle_A": {"Gd": -0.21}, "moment_within_spheres_of_topmost_atoms_μB": {"Gd": 7.18}, "their_moment_within_spheres_in_the_crystal_μB": {"Gd": 7.2}}, "ground_state": {"method": "r²SCAN", "program": "dft", "energy_above_hull_meV_per_atom": 19, "magnetic_order": "ferromagnetic"}, "notes_on_the_results": {"notes": ["Another cut of this face gives 1.6 J/m².", "The remaining notes are on the crystal's structure and ground state.", "The crystal lies 19 meV per atom above another structure of this formula, one built by analogy with a form of ErZnGa, in space group P6_3mc."]}, "run_times": {"this_property": ["The learned potential PET-OMat, first guess at the structure, which DFT may not use (6 atoms): 8 s on 4 vCPUs (AMD EPYC).", "The learned potential PET-OMat, screening and relaxations of candidate slabs, 3 runs (at most 96 atoms): from 26 s (1 face) to 3.0 min (13 faces) on 16 vCPUs (Intel Xeon), summing to 4.1 min.", "r²SCAN relaxation in a fixed cell (24 atoms, 36 k-points, spin-polarised, cell with vacuum, 4 steps): 67 s on 16 vCPUs (AMD EPYC).", "r²SCAN relaxation in a fixed cell (12 atoms, 81 k-points, spin-polarised, cell with vacuum, 5 steps): 2.7 min on 4 vCPUs (Intel Xeon Platinum 8375C).", "r²SCAN single point (24 atoms, 78 k-points, spin-polarised, cell with vacuum): 6 s on one H100 GPU.", "r²SCAN single point (6 atoms, 1,950 k-points, spin-polarised): 66 s on 16 vCPUs (AMD EPYC).", "r²SCAN single point, 2 runs (spin-polarised): 25 s (6 atoms, 1,521 k-points) and 72 s (12 atoms, 169 k-points, cell with vacuum) on 4 vCPUs (Intel Xeon 6975P-C).", "r²SCAN relaxation in a fixed cell, 2 runs (18 atoms, 45 k-points, spin-polarised, cell with vacuum): 28 s (4 steps) and 45 s (5 steps) on 16 vCPUs (AMD EPYC).", "r²SCAN single point, 2 runs (18 atoms, 104 k-points, spin-polarised, cell with vacuum): 56 to 69 s each on 16 vCPUs (AMD EPYC).", "r²SCAN single point (6 atoms, 1,768 k-points, spin-polarised): 2.3 min on 4 vCPUs (AMD EPYC).", "Together these used 3.0 vCPU-hours and 6 s of an H100.", "These runs were for 4 cuts of its faces together."]}}